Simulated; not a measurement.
{"material": "amorphous SiO₂/largely crystalline HfO₂ with an oxide layer of 75% In and 25% V", "family": "dipole layers between amorphous silica and largely crystalline hafnia", "design": {"dopant": "In", "codopant": "V", "share": 25}, "added_cations_1e14_per_cm2": {"In": 5.44, "V": 1.81}, "method": "Learned potentials made this structure. NEP89 quenched the two films, and PET-MAD relaxed them, and then, with every mass set to 25 u, melted the middle of the stack at 5000 K, held it at 3200 K for 4.5 ps, cooled it to 1400 K in 9 ps and then to 100 K, and relaxed it. r²SCAN at 500 eV (PAW, Γ point, dipole correction) then relaxed it for up to 12 steps, towards 0.12 eV/Å. Atoms tagged 0 stayed where the potentials put them, and those tagged 2 moved as one body. The undoped stacks' and crystalline oxides' values were calculated beforehand in the DFT code, with the same PAW files. A threshold shift is the vacuum step of a blank, which is the same stack with a layer of HfO₂, less this stack's.", "check_against_measurements": "This method missed its check: for six elements, differences between mean shifts were 0.32 V off, where 0.25 was allowed and predicting no change gives 0.44. That supports a large change's direction, and not its size. The other quantities are unchecked. No measured shift was compared for In. No measured shift was compared for V.", "limits": "There is no silicon channel, gate metal or fixed charge, and the layer was put at the interface by hand. The potentials have no explicit long-range electrostatics. PET-MAD's energies favour large dipoles more than r²SCAN's do, so it probably exaggerates differences between layers. The slab's free faces can set its gap. The melt's height is fixed by an assumed volume for each oxide, which the added thickness mostly repeats.", "note": "This is one small glass. Its step scatters from glass to glass by 0.6 to 1.2 V, depending on the layer, so only the mean of many is a prediction. A state's shares are as the DFT code divides it among the atoms, and another division would give other shares.", "zero_of_the_shifts": "The blank only adds HfO₂ to HfO₂, which should shift nothing, yet its vacuum step lies 0.26 ± 0.05 V from that of the stack with no layer, for an unknown cause. So the zero of these shifts is unsure by about that much, and those from the blank were mostly more negative than the measured ones. This layer's mean shift is negative from the blank and positive from the stack with no layer, so the calculation doesn't show which way it moves a threshold.", "threshold_shift_of_all_cells_V": {"mean": -0.093, "standard_error": 0.066, "cells": 123, "mean_from_the_stack_with_no_layer": 0.174}, "r2SCAN": {"vacuum_step_hafnia_less_silica_eV": -0.105, "slab_gap_eV": 1.881, "highest_filled_state_shares": {"Si": 0.0, "O": 0.92, "Hf": 0.05, "In": 0.03, "V": 0.0}, "lowest_empty_state_shares": {"Si": 0.02, "O": 0.35, "Hf": 0.04, "In": 0.19, "V": 0.4}, "threshold_shift_V": -1.435, "largest_force_left_eV_per_angstrom": 0.114, "dopants": {"In": {"effective_coordination_number": 4.27, "oxygen_bond_angstrom": 2.104, "share_of_its_oxygens_on_Si": 0.58, "share_of_its_oxygens_on_Hf": 0.65}, "V": {"effective_coordination_number": 3.99, "oxygen_bond_angstrom": 1.729, "share_of_its_oxygens_on_Si": 0.0, "share_of_its_oxygens_on_Hf": 1.0}}, "Si_O_Si_bridges": 39, "oxygens_on_one_Si": 18, "O_O_bonds": 0}, "structure_from_the_learned_potentials": {"cell_angstrom": [10.5, 10.5, 30.0], "elements": "Si O Si O O O O Si Si Si O Si Si O O O O O Si O O O Si Si O O Si O O Si Si O Si O O O O O Si O O Si O O O O O Si Si O O O O Si Si O O O O O O Si Si O O O O Si O Si O O O Hf Hf O Hf Hf O Hf Hf O O O O O O O O O Hf Hf Hf O O O O O O O Hf Hf Hf Hf O O O O Hf O O O Hf O O Hf O O O O O Hf O O O O O Hf O O O O Hf O Hf Hf Hf Hf O O O O O Hf O O O O O In V In V O O In O O O In O O In O In O", "tags": "1111100100001101100111010101011000010011100001010010110000011100101110112221112112112111112221111212111212121111121222121121221211121111121112211111111111111111111111", "positions_angstrom": [[6.453, 5.674, 9.869], [0.196, 9.712, 12.619], [1.591, 4.086, 10.765], [2.53, 0.806, 12.916], [8.253, 8.827, 12.098], [4.228, 0.771, 6.223], [3.615, 0.023, 8.578], [0.648, 6.738, 10.196], [8.544, 1.323, 6.339], [1.654, 8.799, 6.844], [7.317, 7.693, 6.321], [6.32, 3.353, 6.376], [10.208, 3.668, 15.68], [8.542, 3.49, 9.491], [10.498, 6.438, 8.765], [7.435, 6.021, 11.068], [2.242, 7.053, 10.144], [3.289, 8.769, 6.674], [4.272, 9.977, 7.193], [10.309, 7.849, 10.901], [1.475, 2.841, 11.74], [0.376, 7.588, 14.311], [1.027, 1.058, 6.055], [7.138, 2.713, 9.203], [3.034, 5.487, 8.24], [7.252, 1.15, 9.81], [7.544, 6.204, 6.963], [0.404, 5.259, 11.069], [8.376, 9.32, 8.204], [2.584, 0.535, 14.496], [7.516, 8.433, 17.322], [3.107, 3.1, 7.35], [0.102, 6.146, 7.185], [7.594, 2.522, 5.791], [7.888, 10.376, 5.924], [5.932, 0.725, 16.203], [9.104, 5.886, 6.656], [1.35, 9.315, 8.385], [2.527, 1.563, 11.51], [9.548, 10.328, 10.295], [9.346, 9.64, 14.885], [2.081, 4.222, 7.885], [1.308, 1.248, 7.66], [0.946, 4.78, 6.877], [2.177, 1.953, 5.277], [3.98, 2.054, 11.069], [8.712, 1.345, 7.984], [5.538, 0.588, 14.643], [7.343, 9.203, 6.924], [6.665, 4.953, 6.383], [7.646, 7.953, 15.771], [1.139, 9.95, 5.796], [5.488, 1.935, 13.795], [3.403, 5.957, 9.762], [8.544, 0.18, 9.108], [5.803, 9.532, 7.315], [6.145, 2.661, 7.854], [0.892, 7.412, 6.535], [7.179, 6.339, 8.542], [8.709, 4.468, 15.838], [1.34, 3.679, 9.223], [9.674, 9.21, 11.486], [2.012, 0.276, 8.772], [4.918, 3.121, 5.539], [6.501, 9.985, 14.013], [10.025, 1.533, 5.695], [1.822, 0.709, 10.303], [0.226, 9.21, 14.175], [3.06, 4.77, 10.831], [3.613, 2.255, 6.049], [4.955, 6.336, 9.923], [3.113, 7.766, 15.773], [2.095, 9.67, 22.875], [9.101, 7.998, 24.005], [0.362, 5.562, 22.396], [5.869, 3.545, 15.935], [9.181, 2.638, 21.776], [7.271, 8.246, 13.683], [9.11, 4.572, 22.902], [5.509, 1.733, 17.883], [5.388, 7.713, 20.089], [7.352, 6.753, 24.133], [5.986, 8.266, 17.813], [9.136, 1.623, 19.925], [5.599, 1.606, 23.579], [3.067, 6.112, 13.572], [9.44, 9.483, 19.896], [7.39, 2.366, 18.049], [5.545, 5.892, 15.24], [3.523, 0.423, 17.748], [3.842, 0.271, 23.412], [7.343, 0.27, 23.423], [5.598, 8.007, 23.998], [4.004, 6.249, 20.508], [3.719, 8.349, 18.796], [0.427, 1.158, 21.628], [2.18, 5.879, 18.827], [3.853, 9.193, 24.715], [0.407, 6.518, 16.79], [9.102, 1.602, 23.595], [0.328, 0.442, 19.656], [2.092, 2.009, 17.415], [3.53, 10.375, 19.831], [3.862, 5.565, 22.395], [3.803, 3.652, 21.456], [2.1, 1.606, 23.577], [7.442, 3.668, 21.258], [2.09, 7.099, 22.198], [7.186, 4.119, 19.15], [4.097, 8.904, 21.043], [8.002, 10.004, 17.621], [8.509, 7.437, 18.126], [2.114, 2.667, 21.793], [5.612, 4.579, 22.892], [1.466, 9.947, 14.89], [0.34, 0.268, 23.422], [5.592, 7.098, 22.192], [3.851, 6.751, 24.136], [9.024, 4.684, 19.005], [0.347, 9.188, 24.723], [7.145, 8.782, 20.396], [7.644, 0.157, 19.746], [7.341, 9.191, 24.723], [7.182, 6.149, 20.384], [2.111, 4.576, 22.893], [0.352, 6.747, 24.142], [7.254, 1.093, 21.554], [7.366, 5.563, 22.395], [5.623, 0.235, 19.25], [7.688, 3.469, 12.779], [0.439, 0.741, 17.643], [5.6, 9.671, 22.863], [7.092, 4.472, 14.471], [1.675, 9.451, 19.897], [1.88, 6.356, 15.337], [8.845, 7.515, 20.117], [5.554, 2.71, 21.76], [2.097, 8.002, 24.003], [2.066, 1.71, 19.609], [2.38, 1.792, 15.471], [0.378, 3.687, 21.29], [9.104, 7.095, 22.197], [9.095, 9.666, 22.877], [2.308, 7.375, 20.057], [3.84, 1.129, 21.521], [3.241, 5.058, 16.175], [4.043, 10.352, 14.811], [5.607, 2.844, 19.743], [0.608, 3.496, 17.1], [9.305, 6.573, 15.548], [4.716, 4.508, 16.798], [4.187, 9.026, 16.862], [4.731, 6.164, 13.73], [7.992, 6.205, 13.905], [5.478, 7.553, 13.062], [5.565, 2.898, 12.002], [5.443, 4.766, 12.978], [9.752, 2.2, 15.201], [5.693, 5.165, 18.065], [0.358, 5.218, 18.462], [6.164, 3.926, 10.039], [0.528, 4.705, 14.753], [8.746, 4.478, 11.32], [3.929, 3.073, 17.611], [9.246, 0.62, 16.344], [0.223, 6.608, 20.394]]}, "structure_after_r2SCAN": {"cell_angstrom": [10.5, 10.5, 30.0], "elements": "Si O Si O O O O Si Si Si O Si Si O O O O O Si O O O Si Si O O Si O O Si Si O Si O O O O O Si O O Si O O O O O Si Si O O O O Si Si O O O O O O Si Si O O O O Si O Si O O O Hf Hf O Hf Hf O Hf Hf O O O O O O O O O Hf Hf Hf O O O O O O O Hf Hf Hf Hf O O O O Hf O O O Hf O O Hf O O O O O Hf O O O O O Hf O O O O Hf O Hf Hf Hf Hf O O O O O Hf O O O O O In V In V O O In O O O In O O In O In O", "tags": "1111100100001101100111010101011000010011100001010010110000011100101110112221112112112111112221111212111212121111121222121121221211121111121112211111111111111111111111", "positions_angstrom": [[6.442, 5.669, 9.864], [0.133, 9.772, 12.613], [1.568, 4.103, 10.765], [2.471, 0.822, 12.908], [8.207, 8.848, 12.057], [4.228, 0.771, 6.223], [3.615, 0.023, 8.578], [0.634, 6.754, 10.201], [8.544, 1.323, 6.339], [1.654, 8.799, 6.844], [7.317, 7.693, 6.321], [6.32, 3.353, 6.376], [10.112, 3.748, 15.642], [8.519, 3.484, 9.519], [10.498, 6.438, 8.765], [7.426, 6.014, 11.06], [2.231, 7.067, 10.133], [3.289, 8.769, 6.674], [4.272, 9.977, 7.193], [10.302, 7.87, 10.903], [1.423, 2.854, 11.726], [0.27, 7.666, 14.283], [1.027, 1.058, 6.055], [7.119, 2.71, 9.219], [3.034, 5.487, 8.24], [7.24, 1.134, 9.793], [7.544, 6.204, 6.963], [0.386, 5.275, 11.061], [8.376, 9.32, 8.204], [2.492, 0.591, 14.497], [7.416, 8.503, 17.292], [3.107, 3.1, 7.35], [0.102, 6.146, 7.185], [7.594, 2.522, 5.791], [7.888, 10.376, 5.924], [5.865, 0.772, 16.171], [9.104, 5.886, 6.656], [1.35, 9.315, 8.385], [2.477, 1.578, 11.507], [9.555, 10.339, 10.281], [9.238, 9.727, 14.851], [2.081, 4.222, 7.885], [1.308, 1.248, 7.66], [0.946, 4.78, 6.877], [2.177, 1.953, 5.277], [3.918, 2.086, 11.047], [8.712, 1.345, 7.984], [5.438, 0.614, 14.624], [7.343, 9.203, 6.924], [6.665, 4.953, 6.383], [7.534, 8.029, 15.734], [1.139, 9.95, 5.796], [5.369, 1.955, 13.773], [3.39, 5.968, 9.763], [8.544, 0.18, 9.108], [5.803, 9.532, 7.315], [6.145, 2.661, 7.854], [0.892, 7.412, 6.535], [7.179, 6.339, 8.542], [8.61, 4.537, 15.816], [1.341, 3.686, 9.22], [9.644, 9.226, 11.479], [2.012, 0.276, 8.772], [4.918, 3.121, 5.539], [6.372, 10.005, 13.961], [10.025, 1.533, 5.695], [1.798, 0.711, 10.295], [0.128, 9.287, 14.172], [3.035, 4.788, 10.833], [3.613, 2.255, 6.049], [4.945, 6.337, 9.91], [3.041, 7.823, 15.719], [1.986, 9.75, 22.835], [8.992, 8.078, 23.965], [0.253, 5.642, 22.357], [5.737, 3.597, 15.87], [9.076, 2.72, 21.741], [7.189, 8.292, 13.638], [9.002, 4.652, 22.862], [5.411, 1.806, 17.841], [5.282, 7.791, 20.068], [7.243, 6.833, 24.093], [5.889, 8.327, 17.788], [9.021, 1.702, 19.889], [5.49, 1.686, 23.539], [2.957, 6.187, 13.523], [9.334, 9.564, 19.861], [7.284, 2.435, 17.994], [5.446, 5.955, 15.225], [3.404, 0.503, 17.713], [3.733, 0.35, 23.372], [7.234, 0.35, 23.384], [5.49, 8.086, 23.958], [3.892, 6.337, 20.468], [3.623, 8.446, 18.774], [0.32, 1.244, 21.59], [2.071, 6.018, 18.75], [3.745, 9.272, 24.675], [0.304, 6.609, 16.751], [8.993, 1.682, 23.555], [0.215, 0.526, 19.622], [1.98, 2.092, 17.389], [3.424, 10.464, 19.805], [3.753, 5.645, 22.355], [3.695, 3.737, 21.414], [1.992, 1.686, 23.537], [7.331, 3.75, 21.226], [1.981, 7.179, 22.158], [7.092, 4.188, 19.129], [3.975, 8.994, 21.018], [7.904, 10.068, 17.596], [8.412, 7.507, 18.098], [2.008, 2.751, 21.758], [5.503, 4.659, 22.852], [1.364, 10.016, 14.896], [0.232, 0.348, 23.382], [5.483, 7.178, 22.153], [3.742, 6.831, 24.096], [8.931, 4.706, 18.964], [0.238, 9.268, 24.684], [7.039, 8.861, 20.39], [7.527, 0.23, 19.726], [7.232, 9.271, 24.684], [7.075, 6.227, 20.337], [2.002, 4.656, 22.854], [0.243, 6.827, 24.102], [7.14, 1.175, 21.518], [7.258, 5.642, 22.355], [5.518, 0.299, 19.203], [7.576, 3.501, 12.781], [0.329, 0.831, 17.611], [5.491, 9.751, 22.823], [6.99, 4.529, 14.465], [1.567, 9.539, 19.854], [1.777, 6.437, 15.307], [8.737, 7.617, 20.094], [5.441, 2.789, 21.727], [1.989, 8.082, 23.964], [1.954, 1.798, 19.568], [2.282, 1.868, 15.441], [0.271, 3.772, 21.248], [8.995, 7.175, 22.157], [8.986, 9.746, 22.838], [2.198, 7.479, 20.023], [3.735, 1.218, 21.483], [3.13, 5.119, 16.126], [3.941, 10.394, 14.826], [5.504, 2.908, 19.701], [0.52, 3.588, 17.053], [9.198, 6.65, 15.523], [4.612, 4.578, 16.754], [4.082, 9.095, 16.849], [4.619, 6.232, 13.717], [7.885, 6.258, 13.88], [5.391, 7.588, 13.017], [5.47, 2.953, 12.017], [5.332, 4.819, 12.978], [9.655, 2.279, 15.161], [5.605, 5.216, 18.01], [0.248, 5.316, 18.432], [6.132, 3.93, 10.022], [0.418, 4.782, 14.698], [8.718, 4.467, 11.358], [3.836, 3.146, 17.568], [9.127, 0.713, 16.322], [0.11, 6.689, 20.353]]}, "run_times": ["melt and quench of 2 cells with the learned potential PET-MAD, 64 runs (166 atoms): 2,128 to 5,548 s each on 4 vCPUs (AMD EPYC, Intel Xeon).", "r²SCAN relaxation, 127 runs (166 atoms): 118 to 1,987 s each on 16 vCPUs (AMD EPYC, Intel Xeon).", "HSE06 single point, 4 runs (166 atoms): 522 to 996 s each on 16 vCPUs (AMD EPYC, Intel Xeon)."]}